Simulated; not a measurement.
{"material": "amorphous SiO₂/largely crystalline HfO₂ with an oxide layer of 75% Lu and 25% Dy", "family": "dipole layers between amorphous silica and largely crystalline hafnia", "design": {"dopant": "Dy", "codopant": "Lu", "share": 75}, "added_cations_1e14_per_cm2": {"Dy": 1.81, "Lu": 5.44}, "method": "Learned potentials made this structure. NEP89 quenched the two films, and PET-MAD relaxed them, and then, with every mass set to 25 u, melted the middle of the stack at 5000 K, held it at 3200 K for 4.5 ps, cooled it to 1400 K in 9 ps and then to 100 K, and relaxed it. r²SCAN in our DFT code at 500 eV (PAW, Γ point, dipole correction) then relaxed it for up to 12 steps, towards 0.12 eV/Å. Atoms tagged 0 stayed where the potentials put them, and those tagged 2 moved as one body. The undoped stacks' and crystalline oxides' values were calculated beforehand in our DFT code, with the same PAW files. A threshold shift is the vacuum step of a blank, which is the same stack with a layer of HfO₂, less this stack's. The learned potential is poor for open 4f shells, so it melted Y in place of Dy, and only the DFT relaxation tells the two apart. There Dy is trivalent, with its 4f electrons held in the core, so their levels are left out of the gap.", "check_against_measurements": "This method missed its check: for six elements, differences between mean shifts were 0.32 V off, where 0.25 was allowed and predicting no change gives 0.44. That supports a large change's direction, and not its size. The other quantities are unchecked. Measured with Dy alone, in other stacks: about −0.25 V from a 1 nm cap, of which an unknown share reached the interface (Van Elshocht et al., Journal of Vacuum Science and Technology B 27, 209, 2009). No measured shift was compared for Lu.", "limits": "There is no silicon channel, gate metal or fixed charge, and the layer was put at the interface by hand. The potentials have no explicit long-range electrostatics. PET-MAD's energies favour large dipoles more than r²SCAN's do, so it probably exaggerates differences between layers. The slab's free faces can set its gap. The melt's height is fixed by an assumed volume for each oxide, which the added thickness mostly repeats.", "note": "This is one small glass. Its step scatters from glass to glass by 0.6 to 1.2 V, depending on the layer, so only the mean of many is a prediction. A state's shares are as our DFT code divides it among the atoms, and another division would give other shares.", "caution": "Some of these results are doubtful; see the notes after them.", "zero_of_the_shifts": "The blank only adds HfO₂ to HfO₂, which should shift nothing, yet its vacuum step lies 0.26 ± 0.05 V from that of the stack with no layer, for an unknown cause. So the zero of these shifts is unsure by about that much, and those from the blank were mostly more negative than the measured ones.", "threshold_shift_of_all_cells_V": {"mean": -0.384, "standard_error": 0.072, "cells": 127, "mean_from_the_stack_with_no_layer": -0.117}, "r2SCAN": {"vacuum_step_hafnia_less_silica_eV": -1.256, "slab_gap_eV": 3.697, "highest_filled_state_shares": {"O": 0.92, "Si": 0.02, "Hf": 0.0, "Lu": 0.06, "Dy": 0.0}, "lowest_empty_state_shares": {"O": 0.38, "Si": 0.0, "Hf": 0.62, "Lu": 0.0, "Dy": 0.0}, "threshold_shift_V": -0.332, "largest_force_left_eV_per_angstrom": 0.066, "dopants": {"Dy": {"effective_coordination_number": 4.64, "oxygen_bond_angstrom": 2.245, "share_of_its_oxygens_on_Si": 0.44, "share_of_its_oxygens_on_Hf": 0.44}, "Lu": {"effective_coordination_number": 5.19, "oxygen_bond_angstrom": 2.223, "share_of_its_oxygens_on_Si": 0.57, "share_of_its_oxygens_on_Hf": 0.46}}, "Si_O_Si_bridges": 39, "oxygens_on_one_Si": 17, "O_O_bonds": 0}, "structure_from_the_learned_potentials": {"cell_angstrom": [10.5, 10.5, 29.0], "elements": "O Si O O Si O O O O O O O Si Si O O Si Si O O Si O O O O O O Si Si O Si Si O Si Si Si O Si O O O Si Si O O O O O Si Si O O Si Si O O O O O O Si O O O O Si O O O O Si O O O O Hf O O Hf O O O O O O O Hf O O O O O O Hf O O O O Hf O O O Hf Hf O O Hf Hf O O O O O O O O Hf O Hf O Hf Hf O Hf O Hf O Hf O Hf Hf O Hf O O Hf O Hf Hf O O Hf O Hf O O Lu Lu O O Dy O O Lu Lu Lu O Lu O Dy O O O O", "tags": "11101010001001110000010010011111101100010101111100010010000101001011001012222211221111222121212211221211112221111112122212222121211121212221121111111111111111111111", "positions_angstrom": [[9.06, 5.346, 17.657], [1.797, 7.463, 12.04], [0.316, 3.548, 12.237], [10.174, 3.996, 5.386], [6.057, 5.177, 15.024], [6.128, 1.006, 5.864], [5.745, 1.461, 10.448], [4.032, 7.667, 8.487], [0.287, 7.834, 7.702], [8.171, 8.088, 8.052], [5.453, 1.701, 13.502], [9.475, 1.37, 5.777], [5.433, 10.312, 6.758], [3.61, 3.582, 9.587], [9.608, 9.154, 10.048], [8.118, 3.112, 11.636], [9.619, 8.668, 8.452], [2.504, 10.096, 7.02], [2.319, 4.42, 5.765], [2.261, 8.677, 6.218], [0.765, 8.012, 6.158], [6.843, 6.912, 10.073], [1.303, 0.606, 6.647], [10.314, 9.224, 5.547], [6.029, 8.254, 12.218], [5.412, 8.695, 6.441], [7.575, 3.194, 5.688], [4.183, 0.923, 10.547], [3.902, 1.129, 13.587], [3.438, 1.929, 9.48], [6.842, 6.953, 11.709], [9.629, 2.856, 11.312], [10.115, 1.391, 10.857], [4.936, 7.294, 7.183], [7.709, 7.81, 15.484], [0.989, 4.577, 11.142], [6.409, 2.52, 7.99], [6.594, 1.3, 9.052], [6.242, 6.45, 7.63], [2.276, 4.1, 10.392], [8.523, 5.543, 8.61], [9.042, 0.12, 10.67], [10.264, 0.127, 6.431], [8.035, 0.876, 9.624], [0.955, 6.094, 11.553], [6.235, 6.327, 18.908], [4.488, 5.381, 14.724], [2.815, 2.041, 14.36], [9.132, 2.937, 6.095], [0.816, 5.0, 6.018], [6.099, 10.469, 8.241], [2.526, 7.944, 10.639], [6.217, 2.586, 6.365], [9.75, 4.507, 8.484], [3.5, 1.11, 11.99], [9.269, 3.171, 7.699], [0.504, 5.069, 7.616], [4.152, 6.164, 6.307], [0.719, 6.55, 5.454], [4.306, 9.829, 10.28], [3.755, 4.588, 6.537], [7.593, 9.13, 14.552], [2.544, 9.824, 8.612], [3.454, 4.271, 8.101], [0.756, 8.507, 12.614], [7.463, 6.754, 8.623], [4.866, 3.953, 10.47], [6.902, 3.958, 14.382], [3.888, 0.28, 6.617], [4.923, 3.544, 6.039], [3.362, 8.748, 9.529], [9.679, 10.195, 7.894], [9.477, 0.746, 19.917], [2.99, 2.512, 21.594], [0.264, 2.503, 21.788], [4.394, 7.753, 22.084], [3.022, 0.754, 23.545], [8.274, 0.755, 23.545], [5.603, 0.85, 18.023], [1.48, 2.417, 17.793], [0.258, 6.0, 21.793], [8.268, 4.254, 23.559], [2.844, 7.011, 13.186], [4.34, 2.562, 18.016], [4.164, 4.304, 19.962], [3.762, 10.094, 14.268], [9.641, 4.25, 22.084], [3.018, 4.252, 23.554], [0.584, 0.748, 23.603], [1.698, 4.162, 19.652], [2.982, 5.997, 21.597], [3.893, 5.754, 17.75], [8.232, 5.998, 21.598], [8.144, 5.853, 19.443], [8.241, 2.514, 21.598], [0.265, 9.498, 21.785], [4.195, 0.77, 19.932], [9.134, 2.074, 15.054], [1.732, 2.502, 23.176], [8.271, 7.751, 23.549], [1.275, 9.19, 18.457], [5.83, 7.758, 23.614], [5.325, 7.76, 17.804], [2.782, 9.476, 15.942], [9.279, 9.738, 17.802], [9.51, 4.268, 19.954], [4.394, 4.254, 22.083], [6.983, 2.506, 23.181], [5.511, 9.502, 21.792], [6.879, 2.711, 17.794], [7.002, 0.91, 19.541], [6.961, 4.152, 19.8], [9.294, 7.5, 15.408], [7.151, 7.873, 16.978], [9.001, 7.719, 19.745], [0.58, 7.751, 23.609], [5.524, 4.281, 18.363], [5.834, 0.754, 23.606], [9.646, 7.749, 22.081], [5.827, 4.254, 23.613], [8.092, 9.621, 19.408], [4.4, 0.756, 22.08], [3.019, 7.751, 23.551], [6.978, 6.003, 23.184], [5.515, 2.507, 21.791], [8.19, 2.532, 19.451], [5.508, 6.006, 21.798], [2.917, 9.668, 19.491], [2.989, 9.501, 21.596], [2.801, 5.896, 19.463], [0.335, 0.603, 18.2], [8.537, 10.299, 12.171], [1.731, 9.498, 23.176], [1.677, 0.813, 19.727], [8.241, 9.501, 21.596], [2.854, 2.474, 19.415], [0.577, 4.25, 23.61], [9.651, 0.75, 22.079], [6.981, 9.503, 23.178], [3.873, 9.913, 17.646], [6.325, 4.925, 16.607], [1.727, 5.998, 23.18], [3.805, 7.77, 19.702], [0.354, 4.266, 18.119], [9.517, 2.562, 17.853], [1.154, 6.262, 18.347], [4.82, 7.479, 13.678], [8.144, 3.531, 16.255], [6.733, 6.677, 14.745], [5.97, 5.716, 12.36], [0.984, 2.343, 15.389], [4.276, 7.863, 15.986], [6.304, 0.61, 16.258], [2.722, 6.011, 15.853], [10.394, 7.793, 17.318], [9.262, 8.462, 13.114], [8.386, 6.92, 12.165], [6.104, 3.592, 12.144], [1.612, 7.859, 15.978], [7.339, 0.782, 14.37], [1.104, 4.48, 16.174], [6.152, 9.306, 18.789], [1.207, 0.275, 16.269], [10.186, 4.082, 10.042]]}, "structure_after_r2SCAN": {"cell_angstrom": [10.5, 10.5, 29.0], "elements": "O Si O O Si O O O O O O O Si Si O O Si Si O O Si O O O O O O Si Si O Si Si O Si Si Si O Si O O O Si Si O O O O O Si Si O O Si Si O O O O O O Si O O O O Si O O O O Si O O O O Hf O O Hf O O O O O O O Hf O O O O O O Hf O O O O Hf O O O Hf Hf O O Hf Hf O O O O O O O O Hf O Hf O Hf Hf O Hf O Hf O Hf O Hf Hf O Hf O O Hf O Hf Hf O O Hf O Hf O O Lu Lu O O Dy O O Lu Lu Lu O Lu O Dy O O O O", "tags": "11101010001001110000010010011111101100010101111100010010000101001011001012222211221111222121212211221211112221111112122212222121211121212221121111111111111111111111", "positions_angstrom": [[9.322, 5.539, 17.314], [1.901, 7.477, 12.031], [0.406, 3.533, 12.22], [10.174, 3.996, 5.386], [6.258, 5.398, 14.727], [6.128, 1.006, 5.864], [5.777, 1.463, 10.442], [4.032, 7.667, 8.487], [0.287, 7.834, 7.702], [8.171, 8.088, 8.052], [5.629, 1.798, 13.29], [9.475, 1.37, 5.777], [5.433, 10.312, 6.758], [3.653, 3.592, 9.563], [9.638, 9.18, 10.044], [8.216, 3.06, 11.59], [9.619, 8.668, 8.452], [2.504, 10.096, 7.02], [2.319, 4.42, 5.765], [2.261, 8.677, 6.218], [0.765, 8.012, 6.158], [6.802, 6.936, 10.033], [1.303, 0.606, 6.647], [10.314, 9.224, 5.547], [6.265, 8.391, 12.126], [5.412, 8.695, 6.441], [7.575, 3.194, 5.688], [4.209, 0.948, 10.494], [4.096, 1.23, 13.452], [3.496, 1.945, 9.408], [6.958, 7.014, 11.645], [9.731, 2.861, 11.26], [10.233, 1.44, 10.69], [4.936, 7.294, 7.183], [7.943, 7.978, 15.272], [1.06, 4.594, 11.142], [6.409, 2.52, 7.99], [6.594, 1.3, 9.052], [6.242, 6.45, 7.63], [2.338, 4.094, 10.405], [8.523, 5.543, 8.61], [9.121, 0.201, 10.569], [10.264, 0.127, 6.431], [8.068, 0.915, 9.56], [1.047, 6.092, 11.618], [6.47, 6.493, 18.648], [4.679, 5.577, 14.538], [3.101, 2.176, 14.28], [9.132, 2.937, 6.095], [0.816, 5.0, 6.018], [6.099, 10.469, 8.241], [2.613, 7.899, 10.621], [6.217, 2.586, 6.365], [9.75, 4.507, 8.484], [3.526, 1.203, 11.915], [9.269, 3.171, 7.699], [0.504, 5.069, 7.616], [4.152, 6.164, 6.307], [0.719, 6.55, 5.454], [4.318, 9.847, 10.27], [3.755, 4.588, 6.537], [7.857, 9.318, 14.385], [2.544, 9.824, 8.612], [3.454, 4.271, 8.101], [0.902, 8.596, 12.526], [7.463, 6.754, 8.623], [4.929, 3.992, 10.394], [7.074, 4.131, 14.128], [3.888, 0.28, 6.617], [4.923, 3.544, 6.039], [3.388, 8.758, 9.515], [9.679, 10.195, 7.894], [9.738, 0.932, 19.552], [3.27, 2.705, 21.219], [0.544, 2.696, 21.414], [4.674, 7.946, 21.709], [3.302, 0.948, 23.17], [8.554, 0.948, 23.171], [5.85, 1.046, 17.658], [1.75, 2.61, 17.444], [0.538, 6.193, 21.418], [8.548, 4.447, 23.185], [2.958, 7.07, 13.184], [4.607, 2.763, 17.662], [4.428, 4.484, 19.609], [3.968, 10.172, 14.059], [9.921, 4.443, 21.71], [3.298, 4.445, 23.18], [0.863, 0.941, 23.229], [1.97, 4.345, 19.304], [3.262, 6.19, 21.222], [4.148, 5.904, 17.42], [8.511, 6.191, 21.224], [8.397, 6.044, 19.082], [8.521, 2.707, 21.224], [0.545, 9.691, 21.41], [4.463, 0.977, 19.589], [9.339, 2.286, 14.702], [2.012, 2.696, 22.802], [8.551, 7.944, 23.175], [1.586, 9.392, 18.024], [6.11, 7.951, 23.239], [5.576, 7.903, 17.537], [2.901, 9.671, 15.739], [9.537, 9.921, 17.459], [9.785, 4.455, 19.583], [4.674, 4.447, 21.709], [7.263, 2.699, 22.806], [5.791, 9.696, 21.418], [7.15, 2.911, 17.418], [7.276, 1.093, 19.16], [7.24, 4.325, 19.441], [9.5, 7.58, 15.104], [7.474, 8.003, 16.794], [9.295, 7.904, 19.377], [0.86, 7.944, 23.234], [5.786, 4.461, 18.012], [6.114, 0.947, 23.232], [9.926, 7.942, 21.706], [6.107, 4.447, 23.238], [8.329, 9.799, 19.036], [4.68, 0.949, 21.706], [3.299, 7.944, 23.177], [7.258, 6.196, 22.81], [5.795, 2.7, 21.416], [8.455, 2.712, 19.075], [5.787, 6.199, 21.423], [3.187, 9.887, 19.129], [3.268, 9.694, 21.221], [3.071, 6.072, 19.102], [0.582, 0.804, 17.856], [8.665, 10.455, 12.091], [2.011, 9.691, 22.802], [1.934, 1.0, 19.374], [8.52, 9.694, 21.222], [3.124, 2.663, 19.05], [0.857, 4.443, 23.236], [9.931, 0.943, 21.704], [7.261, 9.696, 22.804], [4.078, 10.256, 17.313], [6.609, 5.182, 16.309], [2.007, 6.191, 22.806], [4.073, 7.966, 19.312], [0.619, 4.441, 17.789], [9.793, 2.737, 17.48], [1.424, 6.434, 17.99], [4.941, 7.784, 13.582], [8.42, 3.784, 15.914], [6.898, 6.927, 14.512], [6.07, 5.815, 12.305], [1.153, 2.534, 15.053], [4.451, 8.079, 15.8], [6.554, 0.742, 15.928], [2.866, 6.197, 15.533], [10.593, 7.945, 17.025], [9.379, 8.528, 12.888], [8.528, 6.915, 11.979], [6.204, 3.664, 12.045], [1.773, 8.049, 15.675], [7.613, 0.957, 14.062], [1.275, 4.654, 15.817], [6.363, 9.496, 18.465], [1.343, 0.488, 15.91], [10.239, 4.125, 10.042]]}, "notes_on_the_results": {"known_limit": "Where our DFT code holds a lanthanide's 4f shell in the core, it uses pslibrary's PAW files with an added f projector. That projector was set by agreement with VASP, so a repeat in VASP isn't wholly independent. "}, "run_times": ["melt and quench of 2 cells with the learned potential PET-MAD, 64 runs (164 atoms): 2,667 to 5,602 s each on 4 vCPUs (AMD EPYC, Intel Xeon).", "r²SCAN relaxation in our DFT code, 127 runs (164 atoms): 112 to 2,844 s each on 16 vCPUs (AMD EPYC, Intel Xeon).", "HSE06 single point in our DFT code, 4 runs (164 atoms): 563 to 2,771 s each on 16 vCPUs (AMD EPYC, Intel Xeon)."]}